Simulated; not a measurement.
{"formula": "Pb3ZrTi2O9", "space_group": "Cm", "property": "Seebeck coefficient against doping and temperature", "of": {"carriers": "holes"}, "method": {"name": "Boltzmann equation at a constant relaxation time, on r²SCAN's bands with spin–orbit coupling", "program": "The DFT code and BoltzTraP2 26.3.1", "known_error": "In our only tests with gaps over 1 eV in r²SCAN, on three oxides and TiCoSb, whose gaps reach 2.2 eV, it fell short of all 14 measured coefficients, typically by a third."}, "notes": ["BoltzTraP2 interpolated the bands from 419 k-points that symmetry leaves distinct, and misses further points near the edges by about 1 meV.", "Each mass is that of one parabolic band with as many holes and the same conductivity or Seebeck coefficient.", "The values without an axis are for grains of all orientations side by side. In so low a symmetry the axes are the conductivity's principal ones, which are found anew at each doping and temperature.", "While one sign of carrier conducts, the coefficient depends on how the relaxation time changes with energy, and not on its length. The second set of values has scattering in proportion to the density of states, which in doped crystals missed measurements by more, nearly always falling short, and sometimes had the wrong sign.", "The highest power factor is sought among the dopings of 10¹⁷ to 10²¹ per cm³ that give the coefficient the carriers' own sign, and leave the Fermi level within 0.5 eV of the gap.", "Doping only moves the Fermi level in the static crystal's bands, which is crude at 10²¹ per cm³. Phonon drag and polarons are left out, and whether the crystal can be so doped or so heated isn't calculated.", "The remaining notes are on the crystal's structure and ground state.", "The gap in r²SCAN is typically 20 to 30% too narrow, by our tests."], "structure": {"cell": {"a": 10.276, "b": 5.604, "c": 7.035, "beta": 94.12}, "sites": [["Pb", "2a", 0, 0, 0], ["Pb", "2a", 0.3231, 0, 0.6337], ["Pb", "2a", 0.6577, 0, 0.3081], ["Zr", "2a", 0.6818, 0, 0.8039], ["Ti", "2a", 0.0066, 0, 0.4733], ["Ti", "2a", 0.3522, 0, 0.1323], ["O", "2a", 0.2168, 0, 0.275], ["O", "2a", 0.5385, 0, 0.9697], ["O", "2a", 0.8699, 0, 0.6121], ["O", "4b", 0.1232, 0.2377, 0.6052], ["O", "4b", 0.2997, 0.2449, 0.9496], ["O", "4b", 0.4615, 0.2527, 0.2828]], "relaxed_in": "r²SCAN", "starting_structure": "a calculated one from the Alexandria database"}, "values": {"net_doping_per_cm3": [1e+18, 1e+19, 1e+20, 1e+21], "seebeck_coefficient_microvolt_per_K": {"300 K": [502, 306, 128, 28], "600 K": [590, 392, 202, 57], "900 K": [642, 444, 250, 88]}, "seebeck_coefficient_with_scattering_by_density_of_states_microvolt_per_K": {"300 K": [455, 260, 89, 4], "600 K": [538, 340, 153, 15], "900 K": [586, 388, 195, 30]}, "seebeck_coefficient_by_axis_microvolt_per_K": {"best conducting": {"300 K": [504, 307, 128, 35], "600 K": [592, 395, 205, 65], "900 K": [647, 449, 255, 94]}, "second": {"300 K": [502, 306, 127, 23], "600 K": [588, 390, 199, 51], "900 K": [636, 438, 244, 82]}, "third": {"300 K": [497, 302, 127, 22], "600 K": [589, 392, 202, 51], "900 K": [642, 444, 251, 87]}}, "conductivity_over_relaxation_time_1e18_per_ohm_m_s": {"300 K": [0.044, 0.44, 4.4, 33], "600 K": [0.042, 0.42, 4.1, 31], "900 K": [0.038, 0.38, 3.7, 28]}, "conductivity_over_relaxation_time_by_axis_1e18_per_ohm_m_s": {"best conducting": {"300 K": [0.056, 0.56, 5.6, 45], "600 K": [0.054, 0.54, 5.3, 43], "900 K": [0.05, 0.5, 4.9, 40]}, "second": {"300 K": [0.052, 0.53, 5.2, 37], "600 K": [0.05, 0.49, 4.8, 34], "900 K": [0.044, 0.44, 4.3, 31]}, "third": {"300 K": [0.024, 0.24, 2.3, 17], "600 K": [0.022, 0.22, 2.2, 16], "900 K": [0.02, 0.2, 2.0, 15]}}, "fermi_level_below_the_valence_band_top_eV": {"300 K": [-0.09, -0.03, 0.06, 0.3], "600 K": [-0.23, -0.11, 0.03, 0.29], "900 K": [-0.4, -0.22, -0.02, 0.26]}, "conductivity_mass_in_electron_masses": {"300 K": [0.64, 0.64, 0.64, 0.85], "600 K": [0.67, 0.67, 0.69, 0.91], "900 K": [0.74, 0.74, 0.76, 1.0]}, "seebeck_mass_in_electron_masses": {"300 K": [1.1, 1.1, 1.1, 0.94], "600 K": [1.1, 1.1, 1.1, 0.97], "900 K": [1.1, 1.1, 1.1, 1.0]}, "highest_power_factor_over_relaxation_time_1e10_W_per_m_K2_s": {"300 K": 7.2, "600 K": 18, "900 K": 29}, "doping_at_that_power_factor_per_cm3": {"300 K": 9e+19, "600 K": 2e+20, "900 K": 3e+20}, "seebeck_coefficient_at_that_power_factor_microvolt_per_K": {"300 K": 135, "600 K": 149, "900 K": 158}, "gap_of_these_bands_eV": 2.45}, "ground_state": {"method": "r²SCAN", "program": "dft", "energy_above_hull_meV_per_atom": 20, "magnetic_order": "none"}, "notes_on_the_results": {"notes": ["The bands have a gap of 2.45 eV, against a gap of 2.49 eV without spin–orbit coupling.", "Within 0.3 eV of their top, the valence bands have maxima at the zone-boundary point k = (0.5, 0.5, −0.5) (2 valleys). Here k is in the reciprocal axes of the conventional cell. Valleys with a barrier of under 15 meV between them count as one."]}, "run_times": {"this_property": ["r²SCAN+SOC single point with band energies, 4 runs (15 atoms, 48 k-points): from 31 s (bands at 69 k-points) to 60 s (bands at 150 k-points) on 16 vCPUs (AMD EPYC), summing to 2.7 min.", "BoltzTraP2, band interpolation and Boltzmann transport (15 atoms, 22 bands, 419 irreducible k-points): 16 s on 4 vCPUs (AMD EPYC).", "BoltzTraP2, band interpolation and search for valleys (15 atoms, 22 bands, 419 irreducible k-points): 4 s on 4 vCPUs (Intel Xeon).", "Together these used 45 vCPU-minutes."]}}